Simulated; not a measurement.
{"formula": "TmAu", "space_group": "Cmcm", "property": "plasma frequency and Fermi velocity", "method": {"name": "r²SCAN", "program": "Our DFT code and BoltzTraP2 26.3.1", "known_error": "In our tests on 28 metals, its plasma frequencies missed the measured ones by 13% in the median and were mostly too high, most of all in the magnets Fe and FeSn, at 1.7 and 2.6 times the measured."}, "notes": ["BoltzTraP2 interpolated the bands from 914 irreducible k-points. The sums over the Fermi surface are at 300 K, without spin–orbit coupling. The plasma frequency is Drude's, unscreened. All electrons are taken to have one mean free path λ, which isn't calculated. Correlations that make electrons heavier are left out.", "The remaining notes are on the crystal's structure and ground state.", "Tm is calculated as trivalent, with its 4f electrons held in the core, so their moment and levels are left out. Its PAW file is pslibrary's, regenerated with an added f projector that was set by agreement with VASP.", "The ground state's values with spin–orbit coupling are our DFT code's without it, plus the changes that VASP finds in r²SCAN, since our DFT code can't add it with our PAW files that hold 4f electrons in the core."], "caution": "The crystal's structure or ground state is in some doubt; see the notes after the results.", "structure": {"cell": {"a": 3.644, "b": 10.773, "c": 4.588}, "sites": [["Tm", "4c", 0, 0.1388, 0.25], ["Au", "4c", 0, 0.411, 0.25]], "relaxed_in": "r²SCAN", "starting_structure": "a calculated one from the Materials Project"}, "values": {"plasma_frequency_eV": 4.13, "rms_fermi_velocity_1e5_m_per_s": 4.73, "resistivity_times_mean_free_path_1e-16_ohm_m2": 14.7, "lowest_plasma_frequency_eV": 3.78, "highest_plasma_frequency_eV": 4.39, "resistivity_times_mean_free_path_along_best_axis_1e-16_ohm_m2": 13.4, "resistivity_times_mean_free_path_along_worst_axis_1e-16_ohm_m2": 16.9}, "ground_state": {"method": "r²SCAN", "program": "our DFT code", "energy_above_hull_meV_per_atom": 0, "magnetic_order_without_4f_moments": "none"}, "notes_on_the_results": {"notes": ["The plasma frequency is 4.39 eV along a, 4.19 along c and 3.78 along b, with a root mean square of 4.13.", "The resistivity times λ is 13.4 × 10⁻¹⁶ Ω m² along a, 14.3 along c and 16.9 along b, with a harmonic mean of 14.7.", "The remaining notes are on the crystal's structure and ground state.", "Only estimates put some other structures of this formula higher, so one may still be lower. They rest partly on a stored DFT result in VASP's r²SCAN, shifted by a fit to the scale of our DFT code's r²SCAN, and partly on a structure that a learned potential relaxed, and DFT didn't."]}, "run_times": {"this_property": ["Our DFT code, r²SCAN single point with band energies, 4 runs (4 atoms, 480 k-points): from 9 s (bands at 136 k-points) to 12 s (bands at 320 k-points) on 4 vCPUs (AMD EPYC), summing to 43 s.", "Our DFT code, r²SCAN single point with band energies (4 atoms, 480 k-points, bands at 914 k-points): 12 s on 16 vCPUs (Intel Xeon).", "BoltzTraP2, band interpolation and Boltzmann transport, 3 runs (4 atoms, 4 bands): from 6 s (136 irreducible k-points) to 8 s (914 irreducible k-points) on 4 vCPUs (Intel Xeon), summing to 22 s.", "Together these used 7.5 vCPU-minutes."]}}